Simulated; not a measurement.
{"formula": "NaHg2GaF8", "space_group": "P2/m", "property": "effective masses", "method": {"name": "r²SCAN without spin–orbit coupling or phonons, as the bare bands' conductivity masses, averaged over each edge's carriers at 300 K", "program": "The DFT code and BoltzTraP2 26.3.1", "known_error": "We have no test on bands as narrow as its holes', whose masses depend strongly on the functional, and whose real carriers often hop as small polarons, while in our tests the electrons' masses of 12 semiconductors were 8% off HSE06's."}, "notes": ["A carrier's mass is the harmonic mean over directions.", "The distance to the next band is the least at one k-point, among the states within 0.1 eV of the edge.", "Spin–orbit coupling on its heavy atoms can change the masses markedly.", "Values are capped at 50 mₑ. A heavier mass is only rough, and the interpolation's noise can make it far too light.", "Coordinates of k are in the reciprocal axes of the conventional cell.", "The remaining notes are on the crystal's structure and ground state.", "The gap of a halide in r²SCAN is typically 25 to 35% too narrow, by our tests.", "With spin–orbit coupling a gap in r²SCAN is usually too narrow, so it needn't be nearer the real one than the gap without."], "structure": {"cell": {"a": 4.994, "b": 6.937, "c": 5.034, "beta": 90.47}, "sites": [["Na", "1a", 0, 0, 0], ["Hg", "2l", 0.5, 0.2533, 0.5], ["Ga", "1b", 0, 0.5, 0], ["F", "2m", 0.2784, 0, 0.3299], ["F", "2n", 0.2492, 0.5, 0.2963], ["F", "4o", 0.1974, 0.2992, 0.8417]], "relaxed_in": "r²SCAN", "starting_structure": "a calculated one from the Alexandria database"}, "values": {"electron_mass_mₑ": 0.52, "electron_masses_by_direction_mₑ": {"along b": 0.47, "at 5° from [10−1]": 0.5, "at 6° from [101]": 0.6}, "electron_density_of_states_mass_mₑ": 0.51, "effective_density_of_conduction_states_at_300_K_per_cm3": 9.2e+18, "conduction_bottom_at": "Γ", "distance_to_the_next_conduction_band_eV": 2.75, "hole_mass_mₑ": 4.7, "hole_masses_by_direction_mₑ": {"along b": 1.6, "normal to the bc plane": "over 50", "along c": "over 50"}, "hole_density_of_states_mass_mₑ": 14, "effective_density_of_valence_states_at_300_K_per_cm3": 1.3e+21, "valence_top_at": "near k = (0.05, 0, 0.28)", "distance_to_the_next_valence_band_eV": 0.07}, "ground_state": {"method": "r²SCAN", "program": "dft", "energy_above_hull_meV_per_atom": 42, "magnetic_order": "none"}, "notes_on_the_results": {"notes": ["The valence band comes within 0.02 eV of its top at Γ too.", "Holes, whose edge lies at a point near k = (0.05, 0, 0.28): 1.61 mₑ along b, 83 normal to the bc plane and 200 along c, with a harmonic mean of 4.71. Their band comes within 0.02 eV of that edge at Γ, where the gap counts as direct. Their density-of-states mass, with all bands and valleys, is 13.6 mₑ. At the edge's own wavevector, the next band lies 0.49 eV lower. Among the states within 0.1 eV of the edge, that vertical distance falls to about 0.07 eV."]}, "run_times": {"this_property": ["r²SCAN single point with band energies, 2 runs (12 atoms, 60 k-points): 10 s (bands at 1 k-point) and 26 s (bands at 87 k-points) on 4 vCPUs (Intel Xeon).", "r²SCAN single point with band energies, 4 runs (12 atoms, 60 k-points): from 8 s (bands at 255 k-points) to 22 s (bands at 320 k-points) on 16 vCPUs, summing to 47 s.", "BoltzTraP2, band interpolation and Boltzmann transport (12 atoms, 5 bands, 594 irreducible k-points): 7 s on 4 vCPUs (AMD EPYC).", "Together these used 15 vCPU-minutes."]}}